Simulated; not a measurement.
{"formula": "GeSi", "space_group": "P-3m1", "property": "effective masses", "method": {"name": "r²SCAN without spin–orbit coupling or phonons, as the bare bands' conductivity masses, averaged over each edge's carriers at 300 K", "program": "The DFT code and BoltzTraP2 26.3.1", "known_error": "In our tests against HSE06 with spin–orbit coupling, r²SCAN's mean masses were 8% off for the electrons of 12 semiconductors and 13% off for the holes of nine, which were mostly too light."}, "notes": ["A carrier's mass is the harmonic mean over directions.", "The distance to the next band is the least at one k-point, among the states within 0.1 eV of the edge.", "Spin–orbit coupling splits a degenerate valence top, and can make the holes' density-of-states mass lighter.", "Coordinates of k are in the reciprocal axes of the conventional cell."], "caution": "The crystal's structure or ground state is in some doubt; see the notes after the results.", "values": {"electron_mass_mₑ": 0.23, "electron_density_of_states_mass_mₑ": 1.0, "effective_density_of_conduction_states_at_300_K_per_cm3": 2.6e+19, "conduction_bottom_at": "near k = (0.37, 0, 0.33)", "distance_to_the_next_conduction_band_eV": 0.36, "hole_mass_mₑ": 0.34, "hole_masses_by_direction_mₑ": {"in the ab plane": 0.28, "along c": 0.53}, "hole_density_of_states_mass_mₑ": 0.54, "effective_density_of_valence_states_at_300_K_per_cm3": 9.9e+18, "valence_top_at": "Γ", "distance_to_the_next_valence_band_eV": 0.0}, "structure": {"cell": {"a": 3.908, "c": 6.463}, "sites": [["Ge", "2d", "1/3", "2/3", 0.0677], ["Si", "2d", "1/3", "2/3", 0.4413]], "relaxed_in": "r²SCAN", "starting_structure": "a calculated one from the Alexandria database"}, "ground_state": {"method": "r²SCAN", "program": "dft", "energy_above_hull_meV_per_atom": 27, "magnetic_order": "none"}, "notes_on_the_results": {"notes": ["Two bands meet at the valence top.", "The remaining notes are on the crystal's structure and ground state.", "Another structure of this formula, one from the Materials Project in space group P2_1, lies 19 meV per atom below the crystal.", "In r²SCAN, a gap as narrow as this crystal's is often half the real one, or less."]}, "run_times": {"this_property": ["r²SCAN single point with band energies, 6 runs (4 atoms, 288 k-points): from 4 s (bands at 1 k-point) to 12 s (bands at 320 k-points) on 4 vCPUs (AMD EPYC), summing to 47 s.", "BoltzTraP2, band interpolation and Boltzmann transport (4 atoms, 5 bands, 549 irreducible k-points): 13 s on 4 vCPUs (AMD EPYC).", "Together these used 4.0 vCPU-minutes."]}}